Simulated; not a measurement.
{"formula": "Ba3Pd4Sb4", "space_group": "C2/m", "property": "optical response and colour of a metal", "method": {"name": "r²SCAN+rVV10", "program": "dft", "known_error": "In our tests on 21 metals, its reflectance near 633 nm missed the measured one by 4 percentage points in the median, but by 19 to 28 in copper, TiN and AuAl₂, and in an earlier test by 38 in VN."}, "notes": ["The spectrum is that of independent particles, without local fields or spin–orbit coupling. The free electrons' damping isn't calculated, but taken as 0.1 eV. The transitions between bands are smeared by 0.1 eV, and their lifetimes, which would smooth peaks and dips, are left out.", "A reflectance is a flat surface's at normal incidence, and the colour is that of its mirror reflection in daylight. They and ε are means over polarisations. The film is free-standing and has that mean ε, and the sunlight is AM1.5G. The sphere is far smaller than the wavelength, and a value for a range is a mean over photon energy.", "The lowest plasmon is taken as the first energy at which ε₁ rises through zero with an ε₂ under 2, or under 5 if that zero is sharp. The strongest peak of energy loss can lie far higher. Over 8 eV ε₁ often grazes zero, so the plasmon can be many eV wide, and another zero could have counted. Its energy hasn't been tested against measurement."], "values": {"unscreened_plasma_energy_of_free_electrons_eV": 2.97, "least_unscreened_plasma_energy_over_polarisations_eV": 2.05, "polarisation_of_plasmon_and_onset": "in the direction in which the crystal conducts best", "lowest_plasmon_eV": 11.58, "interband_onset_eV": null, "reflectance_percent": {"450 nm": 31, "550 nm": 41, "633 nm": 42, "650 nm": 43}, "permittivity_at_633_nm": {"ε1": 1.3, "ε2": 8.5}, "interband_ε2": {"0.5 eV": 31, "0.75 eV": 23, "1 eV": 20, "1.25 eV": 14, "1.5 eV": 13, "2 eV": 8.3, "3 eV": 7.9, "5 eV": 6.8}, "colour_CIELAB": {"L*": 69, "a*": -1, "b*": 11, "C*": 11}, "sunlight_absorbed_by_an_opaque_piece_percent": 55, "daylight_through_a_10_nm_film_percent": 47, "width_of_hyperbolic_range_eV": 0.0, "absorption_of_a_small_sphere_in_water_um2_per_um3": {"400 to 700 nm": 21, "700 to 1350 nm": 8.9}, "mean_interband_ε2_from_800_to_2500_nm": 19}, "structure": {"cell": {"a": 26.788, "b": 4.687, "c": 4.813, "beta": 99.66}, "sites": [["Ba", "2a", 0, 0, 0], ["Ba", "4i", 0.3489, 0, 0.8584], ["Pd", "4i", 0.1012, 0, 0.5903], ["Pd", "4i", 0.2489, 0, 0.2101], ["Sb", "4i", 0.2017, 0, 0.6744], ["Sb", "4i", 0.445, 0, 0.4485]], "relaxed_in": "r²SCAN+rVV10", "starting_structure": "a calculated one from the Alexandria database"}, "ground_state": {"method": "r²SCAN+rVV10", "program": "dft", "energy_above_hull_meV_per_atom": 0, "magnetic_order": "none"}, "notes_on_the_results": {"notes": ["The free electrons' plasma energy is 2.97 eV (3.6 along b, 3.0 along c and 2.0 perpendicular to the bc plane). The plasmon is given for light polarised in the direction in which the crystal conducts best. That polarisation's ε₁ first rises through zero at 1.19 eV, but with an ε₂ of 11 that is too damped to count as a plasmon. The lowest zero that is sharp, or has little loss, is the plasmon at 11.58 eV.", "Up to 8 eV, the mean ε₂ of the transitions between bands has a local peak of 8.3 at 3.1 eV. For light polarised in the direction in which the crystal conducts best, the ε₂ of the transitions between bands is already over 1 at 0.3 eV, the lowest energy that is looked at, so no onset is given. A clear window, in which it stays under 1 just above the plasmon, is looked for only where the plasmon lies under 5 eV.", "At 633 nm, by axis, ε is −5.3 + 8.5i perpendicular to the bc plane, 2.3 + 11i along b and 7.0 + 6.3i along c. Depending on the polarisation, the reflectance runs from 29 to 56%, a contrast of 27 points.", "Between 0.5 and 5 eV, a small sphere of it in water absorbs with its most prominent peak at 2.41 eV, where its cross-section for each volume is 29 μm² per μm³ and ε is −2.0 + 4.8i for the polarisation that absorbs most. By 5 eV that cross-section has risen further, to 58. The sphere's plasmon needs ε₁ near −3.5 and a small ε₂.", "From 1.09 eV to 2.53 eV, ε₁ is negative for one polarisation and positive for another, and that is the widest of several such stretches. But to count as hyperbolic it has to be larger in size than ε₂ in both, and no such range is 0.05 eV wide. Within that stretch it comes nearest at 1.68 eV, where ε is −11 + 13i perpendicular to the bc plane and 6.9 + 6.6i along c."]}, "run_times": {"this_property": ["r²SCAN+rVV10 single point with independent-particle optics (11 atoms, 200 k-points, 200 bands, k·p interpolation between the k-points): 75 s on 16 vCPUs (AMD EPYC)."]}}